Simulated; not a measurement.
{"formula": "C6H20CuNiO16", "space_group": "P-1", "property": "effective masses", "method": {"name": "r²SCAN+U+rVV10 without spin–orbit coupling or phonons, as the bare bands' conductivity masses, averaged over each edge's carriers at 300 K", "program": "The DFT code and BoltzTraP2 26.3.1"}, "notes": ["A carrier's mass is the harmonic mean over directions.", "The distance to the next band is the least at one k-point, among the states within 0.1 eV of the edge.", "A density-of-states mass is that of one band with both spins which would hold as many carriers.", "The moments are held in their order, which a real crystal may have lost at 300 K. Another order, even of nearly the same energy, can halve or double a heavy mass.", "Values are capped at 50 mₑ. A heavier mass is only rough, and the interpolation's noise can make it far too light.", "These masses can depend strongly on the U, and with the same U two codes differed by a quarter in one of our tests. Real carriers in such a crystal may hop as small polarons, which are left out.", "Coordinates of k are in the reciprocal axes of the conventional cell.", "The remaining notes are on the crystal's structure and ground state.", "r²SCAN binds monovalent Cu in oxides too weakly against divalent Cu and the metal, by about 0.1 eV for each Cu atom in our test against measurement. So it makes Cu₂O unstable against CuO and Cu, though the real one is stable.", "r²SCAN+U+rVV10 can choose the wrong magnetic order, or give one to a crystal that really has none."], "caution": "Some of these results are doubtful; see the notes after them.", "structure": {"cell": {"a": 5.135, "b": 7.437, "c": 10.06, "alpha": 107.08, "beta": 97.59, "gamma": 97.21}, "sites": [["Cu", "1a", 0, 0, 0], ["Ni", "1b", 0, 0, 0.5], ["H", "2i", 0.1618, 0.5456, 0.3153], ["H", "2i", 0.2268, 0.9804, 0.7352], ["H", "2i", 0.2539, 0.9628, 0.2848], ["H", "2i", 0.2657, 0.3422, 0.6785], ["H", "2i", 0.2832, 0.4841, 0.1564], ["H", "2i", 0.2782, 0.2851, 0.8838], ["H", "2i", 0.308, 0.8039, 0.6273], ["H", "2i", 0.3393, 0.3112, 0.5255], ["H", "2i", 0.403, 0.8534, 0.3753], ["H", "2i", 0.4828, 0.177, 0.9443], ["C", "2i", 0.1221, 0.6261, 0.8654], ["C", "2i", 0.1558, 0.4278, 0.2199], ["C", "2i", 0.2934, 0.2783, 0.2586], ["O", "2i", 0.1637, 0.8808, 0.6422], ["O", "2i", 0.1971, 0.789, 0.9592], ["O", "2i", 0.2317, 0.8923, 0.3527], ["O", "2i", 0.2524, 0.1065, 0.1764], ["O", "2i", 0.2711, 0.5034, 0.845], ["O", "2i", 0.2936, 0.2452, 0.5929], ["O", "2i", 0.3024, 0.1595, 0.8897], ["O", "2i", 0.457, 0.3319, 0.3722]], "relaxed_in": "r²SCAN+U+rVV10 (U = 2.4 eV on Ni)", "starting_structure": "a measured one from the Crystallography Open Database"}, "values": {"electron_mass_mₑ": 45, "electron_masses_by_direction_mₑ": {"along [111]": 16, "at 21° from [1−10]": "over 50", "at 10° from [11−1]": "over 50"}, "electron_density_of_states_mass_mₑ": 13, "effective_density_of_conduction_states_at_300_K_per_cm3": 1.2e+21, "conduction_bottom_at": "zone-boundary point k = (0.5, −0.5, 0)", "distance_to_the_next_conduction_band_of_its_spin_eV": 1.94, "distance_to_the_conduction_bottom_of_the_other_spin_eV": 2.53, "hole_mass_mₑ": 22, "hole_masses_by_direction_mₑ": {"at 21° from a": 14, "at 8° from [110]": 17, "normal to the ab plane": "over 50"}, "hole_density_of_states_mass_mₑ": 7.7, "effective_density_of_valence_states_at_300_K_per_cm3": 5.3e+20, "valence_top_at": "zone-boundary point k = (0, 0, 0.5)", "distance_to_the_next_valence_band_of_its_spin_eV": 0.86, "distance_to_the_valence_top_of_the_other_spin_eV": 0.33}, "ground_state": {"method": "r²SCAN+U+rVV10", "program": "dft", "energy_above_hull_meV_per_atom": 46, "magnetic_order": "ferromagnetic", "kind_of_order_is_decided_in_this_method": false}, "notes_on_the_results": {"notes": ["Electrons, whose edge lies at the zone-boundary point k = (0.5, −0.5, 0): 15.6 mₑ along [111], 420 at 21° from [1−10] and 2200 at 10° from [11−1], with a harmonic mean of 44.7. Their density-of-states mass, that of one band with both spins which would hold as many carriers as all their valleys do, is 13.3 mₑ. At the edge's own wavevector, the next band of its spin lies 1.99 eV higher. Among the states within 0.1 eV of the edge, that vertical distance falls to about 1.94 eV. The other spin's edge lies about 2.53 eV higher.", "Holes, whose edge lies at the zone-boundary point k = (0, 0, 0.5): 13.5 mₑ at 21° from a, 17.4 at 8° from [110] and 420 normal to the ab plane, with a harmonic mean of 22.4. Their density-of-states mass, that of one band with both spins which would hold as many carriers as all their valleys do, is 7.65 mₑ. At the edge's own wavevector, the next band of its spin lies 0.95 eV lower. Among the states within 0.1 eV of the edge, that vertical distance falls to about 0.86 eV. The other spin's edge lies about 0.33 eV lower.", "HSE06 puts the valence top at zone-boundary point k = (0, 0.5, 0), so the holes' masses may differ from these.", "The gap of these bands, 1.76 eV, is well under HSE06's, 4.56, but HSE06 can overstate the gaps of such compounds, so either may be the nearer.", "The remaining notes are on the crystal's structure and ground state.", "The magnetic order is undecided, since the lowest states are too close to rank with confidence.", "The crystal has moments on Cu, which has no U, and in our tests on such compounds the gap in r²SCAN+U+rVV10 was typically a third of HSE06's."], "on_the_method": {"known_error": "We have no test on magnets or on crystals of molecules or on bands as narrow as its electrons' and holes', whose masses depend strongly on the functional and the U, and whose real carriers often hop as small polarons."}}, "run_times": {"this_property": ["r²SCAN+U+rVV10 single point with band energies, 4 runs (44 atoms, 128 k-points, spin-polarised): from 44 s (bands at 72 k-points) to 70 s (bands at 320 k-points) on 16 vCPUs (AMD EPYC), summing to 3.6 min.", "BoltzTraP2, band interpolation and Boltzmann transport (44 atoms, 3 bands, 114 irreducible k-points): 3 s on 4 vCPUs (AMD EPYC).", "Together these used 59 vCPU-minutes."]}}